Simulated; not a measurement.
{"formula": "Na2V3O7", "space_group": "P-3", "property": "effective masses", "method": {"name": "r²SCAN+U without spin–orbit coupling or phonons, as the bare bands' conductivity masses, averaged over each edge's carriers at 300 K", "program": "The DFT code and BoltzTraP2 26.3.1"}, "notes": ["A carrier's mass is the harmonic mean over directions.", "The distance to the next band is the least at one k-point, among the states within 0.1 eV of the edge.", "A density-of-states mass is that of one band with both spins which would hold as many carriers.", "The moments are held in their order, which a real crystal may have lost at 300 K. Another order, even of nearly the same energy, can halve or double a heavy mass.", "Values are capped at 50 mₑ. A heavier mass is only rough, and the interpolation's noise can make it far too light.", "These masses can depend strongly on the U, and with the same U two codes differed by a quarter in one of our tests. Real carriers in such a crystal may hop as small polarons, which are left out.", "The remaining notes are on the crystal's structure and ground state.", "r²SCAN+U can choose the wrong magnetic order, or give one to a crystal that really has none.", "A U can give moments to a compound with one d electron that really has none, as it does the metal SrVO₃, and VO₂, whose ions really pair."], "caution": "Some of these results are doubtful; see the notes after them.", "values": {"electron_mass_mₑ": 11, "electron_masses_by_direction_mₑ": {"in the ab plane": 10, "along c": 12}, "electron_density_of_states_mass_mₑ": 4.2, "effective_density_of_conduction_states_at_300_K_per_cm3": 2.1e+20, "conduction_bottom_at": "Γ", "distance_to_the_next_conduction_band_of_its_spin_eV": 0.0, "distance_to_the_conduction_bottom_of_the_other_spin_eV": 0.35, "hole_mass_mₑ": "over 50", "hole_masses_by_direction_mₑ": {"in the ab plane": "over 50", "along c": 34}, "hole_density_of_states_mass_mₑ": 16, "effective_density_of_valence_states_at_300_K_per_cm3": 1.7e+21, "valence_top_at": "M", "distance_to_the_next_valence_band_of_its_spin_eV": 0.0, "distance_to_the_valence_top_of_the_other_spin_eV": 2.12}, "structure": {"cell": {"a": 10.878, "c": 9.516}, "sites": [["Na", "1a", 0, 0, 0], ["Na", "1b", 0, 0, 0.5], ["Na", "2d", "1/3", "2/3", 0.0702], ["Na", "2d", "1/3", "2/3", 0.427], ["Na", "6g", 0.0301, 0.507, 0.748], ["V", "6g", 0.1075, 0.7893, 0.9016], ["V", "6g", 0.1331, 0.3173, 0.5997], ["V", "6g", 0.1466, 0.83, 0.2506], ["O", "6g", 0.0249, 0.7257, 0.7109], ["O", "6g", 0.0545, 0.2966, 0.7895], ["O", "6g", 0.0617, 0.8251, 0.4318], ["O", "6g", 0.0825, 0.2482, 0.0674], ["O", "6g", 0.1463, 0.6658, 0.9388], ["O", "6g", 0.1688, 0.4783, 0.5631], ["O", "6g", 0.2091, 0.7213, 0.2528]], "relaxed_in": "r²SCAN+U (U = 1 eV on V)", "starting_structure": "a calculated one from the Materials Project"}, "ground_state": {"method": "r²SCAN+U", "program": "dft", "energy_above_hull_meV_per_atom": 13, "magnetic_order": "ferromagnetic", "kind_of_order_is_decided_in_this_method": false}, "notes_on_the_results": {"notes": ["The valence band comes within 0.02 eV of its top at Γ too.", "Holes, whose edge lies at M: 3100 mₑ in the ab plane and 34.2 along c, with a harmonic mean of 100. Their band comes within 0.02 eV of that edge at Γ, where the gap counts as direct. Their density-of-states mass, that of one band with both spins which would hold as many carriers as all their valleys do, is 16.4 mₑ. At the edge's own wavevector, the next band of its spin lies 0.03 eV lower. Among the states within 0.1 eV of the edge, that vertical distance falls to zero. The other spin's edge lies about 2.12 eV lower.", "The gap of these bands, 2.07 eV, is well under HSE06's, 3.71, but HSE06 can overstate the gaps of such compounds, so either may be the nearer.", "The remaining notes are on the crystal's structure and ground state.", "The magnetic order is undecided, since the lowest states are too close to rank with confidence."], "on_the_method": {"known_error": "We have no test on magnets or on bands as narrow as its electrons' and holes', whose masses depend strongly on the functional and the U, and whose real carriers often hop as small polarons."}}, "run_times": {"this_property": ["r²SCAN+U single point with band energies, 7 runs (72 atoms, 4×4×4 k-mesh, spin-polarised): from 67 s (bands at 1 k-point) to 14 min (bands at 160 k-points) on 16 vCPUs (Intel Xeon), summing to 61 min.", "BoltzTraP2, band interpolation and Boltzmann transport (72 atoms, 37 bands, 107 irreducible k-points): 10 s on 4 vCPUs (Intel Xeon).", "Together these used 16 vCPU-hours."]}}